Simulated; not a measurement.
{"formula": "C7H8CdN4O5S", "space_group": "P2_1", "property": "spin–orbit splittings at the band edges", "method": {"name": "r²SCAN with spin–orbit coupling", "program": "dft", "known_error": "In our tests on 11 semiconductors with no atom heavier than tellurium, r²SCAN's split-off energies were typically 5% under the measured ones (in Carrier and Wei, arXiv:cond-mat/0403409), while its gaps are usually too narrow, and its spin splittings have had only one test against measurement (Sakano et al., arXiv:1205.3005)."}, "notes": ["The bands, and so the gap, were made self-consistent with spin–orbit coupling, with no atom moved.", "Coordinates of k are in the reciprocal axes of the conventional cell.", "The remaining notes are on the crystal's structure and ground state.", "The gap in r²SCAN+rVV10 is typically 20 to 30% too narrow, by our tests."], "caution": "The crystal's structure or ground state is in some doubt; see the notes after the results.", "structure": {"cell": {"a": 5.376, "b": 18.175, "c": 5.497, "beta": 104.32}, "sites": [["Cd", "2a", 0.1347, -0.0016, 0.1975], ["C", "2a", 0.0936, 0.3581, 0.5416], ["C", "2a", 0.093, 0.1696, 0.2964], ["C", "2a", 0.1325, 0.2451, 0.2965], ["C", "2a", 0.1829, 0.7719, 0.4512], ["C", "2a", 0.2776, 0.2751, 0.144], ["C", "2a", 0.3291, 0.1522, 0.0043], ["C", "2a", 0.3789, 0.2271, -0.0028], ["O", "2a", -0.0083, 0.0289, 0.5534], ["O", "2a", 0.2321, 0.503, 0.1258], ["O", "2a", 0.3404, 0.6124, 0.3874], ["O", "2a", 0.3131, 0.945, 0.9015], ["O", "2a", 0.4522, 0.4898, 0.5605], ["N", "2a", 0.0229, 0.2894, 0.4543], ["N", "2a", 0.0608, 0.8808, 0.3232], ["N", "2a", 0.1878, 0.1243, 0.1514], ["N", "2a", 0.2374, 0.8263, 0.3186], ["H", "2a", -0.0136, 0.1446, 0.4181], ["H", "2a", 0.2562, 0.3884, 0.5109], ["H", "2a", 0.3123, 0.3338, 0.1395], ["H", "2a", 0.2794, 0.7194, 0.4796], ["H", "2a", 0.2083, 0.9686, 0.7504], ["H", "2a", 0.4059, 0.1141, 0.8901], ["H", "2a", 0.4972, 0.2482, 0.8793], ["H", "2a", 0.5126, 0.4632, 0.0892], ["S", "2a", 0.2626, 0.5356, 0.3826]], "relaxed_in": "r²SCAN+rVV10", "starting_structure": "a measured one from the Crystallography Open Database"}, "values": {"r²SCAN_gap_without_the_coupling_eV": 3.75, "r²SCAN_gap_with_the_coupling_eV": 3.74, "valence_top_at": "near k = (0.04, 0, −0.08)", "conduction_bottom_at": "zone-boundary point k = (0.5, 0, −0.5)", "valence_spin_splitting_meV": 3, "valence_spin_splitting_coefficient_α_eV_Å": "under 0.05", "conduction_spin_splitting_meV": 0, "conduction_spin_splitting_coefficient_α_eV_Å": "under 0.05"}, "ground_state": {"method": "r²SCAN+rVV10", "program": "dft", "energy_above_hull_meV_per_atom": 221, "magnetic_order": "none"}, "notes_on_the_results": {"notes": ["Without the coupling, neither edge is a threefold level that lies clear of the other bands, so no split-off energy is given.", "Spins at the valence edge: the band's two branches lie 3.3 meV apart. The edge lies 0.099 Å⁻¹ from Γ, where time reversal makes them meet, and 1.7 meV higher than the band there. Near Γ they have no splitting that is linear in k, or one with a coefficient under 0.05 eV Å. The fit gives about 0.020, which is too small to be resolved here.", "Spins at the conduction edge: the band's two branches lie within 1 meV of each other. Near the zone-boundary point k = (0.5, 0, −0.5) they have no splitting that is linear in k, or one with a coefficient under 0.05 eV Å.", "The remaining notes are on the crystal's structure and ground state.", "The crystal's relaxation moved far from the starting structure."]}, "run_times": {"this_property": ["r²SCAN single point, 2 runs (52 atoms): 11 s (20 k-points) and 37 s (70 k-points) on 16 vCPUs (AMD EPYC).", "r²SCAN single point with band energies, 3 runs (52 atoms, 20 k-points): from 21 s (bands at 20 k-points) to 43 s (bands at 61 k-points) on 16 vCPUs (AMD EPYC), summing to 88 s.", "r²SCAN+SOC single point with band energies (52 atoms, 20 k-points, with a search for the band edges over many further k-points): 2.6 min on 16 vCPUs (AMD EPYC).", "Together these used 78 vCPU-minutes."]}}